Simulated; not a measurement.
{"formula": "BaFe2I8", "space_group": "C2/m", "property": "altermagnetism and spin splitting", "method": {"name": "r²SCAN+U+rVV10 (U = 2.5 eV on Fe)", "program": "dft", "known_error": "Its classing of a given order agreed with a second analysis for all 137 antiferromagnets in our tests, so it is as sure as the calculated order and structure."}, "notes": ["These values belong to the calculated collinear order, which may well not be the real one, and another order would have others.", "In the calculated order, spins are opposed in all of the Fe–Fe pairs at 5.56 Å and in none at 5.72 Å. The real crystal's pattern can be another.", "The values leave out spin–orbit coupling.", "The remaining notes are on the crystal's structure and ground state.", "In our tests on five chlorides and bromides, the gap in r²SCAN with a U was up to 1.5 eV too narrow.", "With spin–orbit coupling a gap in r²SCAN+U+rVV10 is usually too narrow, so it needn't be nearer the real one than the gap without.", "r²SCAN+U+rVV10 can choose the wrong magnetic order, or give one to a crystal that really has none."], "caution": "The crystal's structure or ground state is in some doubt; see the notes after the results.", "structure": {"cell": {"a": 14.527, "b": 8.212, "c": 8.381, "beta": 105.99}, "sites": [["Ba", "2a", 0, 0, 0], ["Fe", "4i", 0.1982, 0, 0.6818], ["I", "4i", 0.1771, 0, 0.3679], ["I", "4i", 0.3783, 0, 0.8098], ["I", "8j", 0.1154, 0.2469, 0.7701]], "relaxed_in": "r²SCAN+U+rVV10 (U = 2.5 eV on Fe)", "starting_structure": "a calculated one from the Alexandria database"}, "values": {"is_altermagnet": false, "largest_spin_moment_within_a_sphere_μB": 3.82}, "ground_state": {"method": "r²SCAN+U+rVV10", "program": "dft", "energy_above_hull_meV_per_atom": 110, "magnetic_order": "antiferromagnetic"}, "notes_on_the_results": {"notes": ["It isn't an altermagnet, since a translation takes one spin's atoms to the other's, which makes the two spins' bands the same at every k-point. None of the orders that were searched is one.", "The remaining notes are on the crystal's structure and ground state.", "The crystal's relaxation moved far from the starting structure.", "The ground state's band edges weren't searched for again with spin–orbit coupling, so its gap with that may be too wide."]}}